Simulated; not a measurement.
{"formula": "Fr2LiAlBi2", "space_group": "Ibam", "property": "orbital make-up of the electronic states", "method": {"name": "r²SCAN+rVV10, with Löwdin's projections of the states", "program": "our DFT code", "known_error": "In our tests on 61 crystals, our DFT code and VASP agreed within 0.05 eV on a centre and 1 point on a share nine times in ten, but another choice of orbitals often changes a share by 10 to 60% of itself, and typically moves a centre by 0.1 eV, or by 0.3 for an early metal's d and 0.7 for a metal's p."}, "notes": ["Our DFT code projects the states on free atoms' orbitals, made orthogonal by Löwdin's method, and our own script averages over energy, so counts and shares are approximate.", "A shell's centre is the mean energy of the middle 80% of its filled states, over all its element's atoms, and its marks are the means around their 10% and 90% points. Its count includes its share of the bonds, so a formally empty shell has one too.", "Energies are from the valence-band top, and states are counted down to −17 eV. A shell may have gaps between its marks, so its centre is a mean and needn't be a level. Weight in a distant band can pull a mark far out, and the centre too.", "The shares of the highest filled and the lowest empty state are means over any states that are degenerate with them. Those within 0.3 eV can differ, since a flatter band nearby can outweigh that state.", "These states are calculated without spin–orbit coupling, which would split Bi 6p, and could mix or swap the make-up of the band edges.", "The remaining notes are on the crystal's structure and ground state.", "Nearly all the compounds of Fr from which the hull is built are copies of like elements' compounds, so a missing competing phase is likelier than usual.", "The ground state's two gaps alone don't show whether spin–orbit coupling has inverted the bands.", "Without spin–orbit coupling, the gap in r²SCAN+rVV10 of a compound of Pb, Bi or Po can be far wider than the real one, as it is in PbTe and Bi₂Te₃.", "With spin–orbit coupling a gap in r²SCAN+rVV10 is usually too narrow, unless the bands are inverted, so it needn't be nearer the real one than the gap without."], "caution": "Some of these results are doubtful; see the notes after them.", "values": {"filled_shells": {"Al 3p": {"electrons_per_atom": 1.9, "centre_eV": null, "lower_mark_eV": null, "upper_mark_eV": -1.1}, "Bi 6s": {"electrons_per_atom": 1.7, "centre_eV": -10.23, "lower_mark_eV": -11.0, "upper_mark_eV": -6.7}, "Bi 6p": {"electrons_per_atom": 4.2, "centre_eV": -1.49, "lower_mark_eV": -4.1, "upper_mark_eV": -0.3}}, "shares_within_0.3_eV_of_the_valence_band_top_percent": {"Bi 6p": 90, "Al 3p": 1, "the rest": 8}, "shares_within_0.3_eV_of_the_conduction_band_bottom_percent": {"Bi 6s": 21, "Bi 6p": 13, "the rest": 66}, "shares_of_the_highest_filled_state_percent": {"Bi 6p": 93, "the rest": 7}, "shares_of_the_lowest_empty_state_percent": {"Bi 6s": 25, "Bi 6p": 4, "the rest": 71}}, "structure": {"cell": {"a": 7.115, "b": 17.769, "c": 7.059}, "sites": [["Fr", "8j", 0.2308, 0.1739, 0], ["Li", "4a", 0, 0, 0.25], ["Al", "4b", 0.5, 0, 0.25], ["Bi", "8j", 0.2257, 0.4151, 0]], "relaxed_in": "r²SCAN+rVV10", "starting_structure": "a guess, made by putting other elements into another crystal's structure, with its cell estimated from like compounds, by learned potentials and a fit to DFT's volumes"}, "ground_state": {"method": "r²SCAN+rVV10", "program": "our DFT code", "energy_above_hull_meV_per_atom": 0, "magnetic_order": "none"}, "notes_on_the_results": {"notes": ["Part of Al 3p lies far down, among the s bands, which pull its lower mark down to −10.4 eV, and can pull its centre too, which comes out at −3.68 eV, so neither is given as a value.", "At the conduction-band bottom the band is so light that few k-points lie near it, so the shares within 0.3 eV of it may be off by 10 points.", "The rest of the states lies in shells that aren't named, such as most elements' outer s, or in no orbital, as between the atoms. At the conduction-band bottom it is so large that the named shells are a poor description. Most metals' empty p shells aren't projected on, so their neighbours' counts and shares take in part of that weight."]}, "run_times": {"this_property": ["Our DFT code, r²SCAN+rVV10 single point with density of states (12 atoms, 5×5×5 k-mesh, 9×9×9 k-mesh for the density of states): 58 s on 16 vCPUs (Intel Xeon)."]}}